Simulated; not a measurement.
{"formula": "CrFe2PtN", "space_group": "P4/mmm", "property": "magnetic ground state among collinear orders", "method": {"name": "r²SCAN", "program": "dft", "known_error": "On metals of V to Ni other than oxides and halides in our tests, it told rightly whether a magnet has a net moment or is an antiferromagnet in 82 of 96, made strong magnets' net moments 14% too large on average, and gave moments to 13 of 22 that have no magnetic order. Its competing phases and elements may have used any of our builds. Put on one zero, their energies agreed within 0.13 meV per atom in nine of ten, but about one magnetic run in fifty ended in another state."}, "notes": ["The moments are spins alone, and a site's is that within a sphere whose radius is about 0.4 of its atom's shortest bond.", "The values with spin–orbit coupling rest on a further run, with no atom moved and the spins started along c. All the others leave it out.", "Moments that are too large can reverse the polarisation's sign, as they do in iron.", "In our tests r²SCAN made most magnetic metals' net moments too large, a few by over half. A weak moment can be several times too large, and even a large one may not be real."], "caution": "Some of these results are doubtful; see the notes after them.", "values": {"magnetic_order": "ferrimagnetic", "kind_of_order_is_decided_in_this_method": true, "net_moment_μB_per_formula_unit": 3.17, "magnetisation_T": 0.62, "site_moments_μB": {"Cr": -2.34, "Fe": 2.76, "Pt": 0.26, "N": 0.06}, "spin_polarisation_at_fermi_level_percent": -60, "with_spin_orbit": {"sizes_of_spin_moments_μB": {"Cr": 2.33, "Fe": 2.75, "Pt": 0.25}, "net_spin_moment_μB_per_formula_unit": 3.15}, "without_it_on_the_same_k_points": {"sizes_of_spin_moments_μB": {"Cr": 2.34, "Fe": 2.76, "Pt": 0.26}, "net_spin_moment_μB_per_formula_unit": 3.17}, "list_of_orders": [{"order": "the ground state's order (spins opposed in none of the Fe–Fe pairs at 2.75 Å, all of the Cr–Fe pairs at 2.77 Å, none of the bridged Fe–Fe pairs at 3.88 Å and none of the Cr–Cr pairs at 3.95 Å)", "energy_meV_per_magnetic_atom": -132}, {"order": "spins opposed in none of the Fe–Fe pairs at 2.75 Å, half of the Cr–Fe pairs at 2.77 Å, none of the bridged Fe–Fe pairs at 3.88 Å and all of the Cr–Cr pairs at 3.95 Å", "energy_meV_per_magnetic_atom": -70}, {"order": "spins opposed in all of the Fe–Fe pairs at 2.75 Å, half of the Cr–Fe pairs at 2.77 Å, none of the bridged Fe–Fe pairs at 3.88 Å and all of the Cr–Cr pairs at 3.95 Å", "energy_meV_per_magnetic_atom": -44}, {"order": "spins opposed in half of the Fe–Fe pairs at 2.75 Å, half of the Cr–Fe pairs at 2.77 Å, all of the bridged Fe–Fe pairs at 3.88 Å and all of the Cr–Cr pairs at 3.95 Å", "energy_meV_per_magnetic_atom": -33}, {"order": "parallel spins", "energy_meV_per_magnetic_atom": 0}]}, "structure": {"cell": {"a": 3.88, "c": 3.931}, "sites": [["Cr", "1a", 0, 0, 0], ["Fe", "2e", 0, 0.5, 0.5], ["Pt", "1c", 0.5, 0.5, 0], ["N", "1b", 0, 0, 0.5]], "relaxed_in": "r²SCAN", "starting_structure": "a calculated one from the Alexandria database"}, "ground_state": {"method": "r²SCAN", "program": "dft", "energy_above_hull_meV_per_atom": 180}, "notes_on_the_results": {"notes": ["By their coarse meshes of k-points, the list's energies can be several meV off.", "The polarisation is averaged over about 0.1 eV, and is negative since it favours the minority spin.", "Spins are parallel out to 2.74 Å, and opposed in all of the Cr–Fe pairs at 2.76 Å and in none of the Cr–Cr pairs at 3.88 Å. The pairs that N bridges at over 140° are Fe–N–Fe at 3.88 Å (180°), all parallel; and Cr–N–Cr at 3.93 Å (180°), all parallel.", "This is the lowest state found from 11 collinear starts. The list's distances and energies, per Cr or Fe atom, are from rougher runs with fewer k-points, on the structure relaxed from parallel spins. With the two compared states relaxed and with the full k-points, this state lies 134 meV per Cr or Fe atom below parallel spins. The list leaves out further states, from −36 up."]}}